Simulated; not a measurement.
{"formula": "Rb2AgAs3Se6", "space_group": "P2_1/c", "property": "point defect", "of": {"defect": "F on Se's site", "site": ["Se", "4e", 0.0858, 0.2358, 0.0505]}, "method": {"name": "HSE06 supercell at one k-point, with the atoms held where r²SCAN+rVV10 left them after a search in PBEsol, and corrected for its size", "program": "VASP 6.6.1, with our DFT code for the band gap and the permittivities, and pydefect 0.10.1 for the correction"}, "notes": ["Only the nearest neighbours are listed, so longer bonds may be left out.", "The remaining notes are on the crystal's structure and ground state.", "r²SCAN+rVV10 puts Cu's and Ag's filled d levels too high, so such a compound's gap is typically 0.6 to 1.1 eV too narrow, and can close."], "structure": {"cell": {"a": 12.712, "b": 7.702, "c": 18.233, "beta": 128.44}, "sites": [["Rb", "4e", 0.0799, 0.1105, 0.2328], ["Rb", "4e", 0.2763, 0.6299, 0.6104], ["Ag", "4e", 0.0285, 0.0057, 0.425], ["As", "4e", 0.2811, 0.0905, 0.6541], ["As", "4e", 0.3399, 0.5442, 0.3684], ["As", "4e", 0.3898, 0.1613, 0.5065], ["Se", "4e", 0.0858, 0.2358, 0.0505], ["Se", "4e", 0.1578, 0.6783, 0.231], ["Se", "4e", 0.2241, 0.1051, 0.9182], ["Se", "4e", 0.2531, 0.5832, 0.9567], ["Se", "4e", 0.3855, 0.2113, 0.8086], ["Se", "4e", 0.4567, 0.2354, 0.6606]], "relaxed_in": "r²SCAN+rVV10", "starting_structure": "a measured one from the Crystallography Open Database"}, "values": {"host_band_gap_eV": 2.14, "stable_charges": [1, -1], "transition_levels": [{"charges": "+1/-1", "above_valence_band_eV": 1.37, "below_conduction_band_eV": 0.77}]}, "ground_state": {"method": "r²SCAN+rVV10", "program": "our DFT code", "energy_above_hull_meV_per_atom": 0, "magnetic_order": "none"}, "notes_on_the_results": {"notes": ["Charges from +1 to −1 were calculated, in a supercell of 96 atoms whose images lie 14.9 Å apart. There, at one mean-value k-point, away from Γ, VASP relaxed 14 defect structures with PBEsol, and then, with r²SCAN+rVV10, the best at each charge that the defect held. A relaxation stops, often at its first step in the second functional, once it is predicted to gain under 4 meV more in the first or 8 meV in the second, and that gain is counted. One that runs out of steps may have up to 50 meV left. The size correction (after Kumagai and Oba) uses a static permittivity of 8.1 to 10.9 by axis. Of three sites it is on the one that is lowest at a charge of +1, by 0.04 and 0.26 eV in PBEsol. Its other charges were started only there, and on another site its levels may differ. Of the six sites that Se has, only three were calculated.", "VASP then ran HSE06 on four of the defect's structures and on the perfect cell, with the atoms held. Those are the states that were stable in r²SCAN or might become so, and the hybrid hasn't tested any other charge. The valence-band top is the perfect cell's highest level, moved by r²SCAN's step from its k-point to the true top, and the gap of 2.1 eV is HSE06's by our DFT code.", "As the Fermi level rises through the gap, the defect's charge goes from +1 to −1. (+1/−1) lies 1.37 eV above the valence-band top and 0.77 eV below the conduction-band bottom. It takes more than one electron at once (negative U), and there the charge 0 lies 0.25 eV higher.", "Counting from the valence-band top, the study from r²SCAN+rVV10's energies, in the same gap, has (+1/−1) at 1.22 eV.", "At a charge of +1, it has 1 As at 1.85 Å, where Se had 1 As at 2.38 Å and 2 Ag at 2.73 to 2.77 Å (of which 2 Ag are now 3.39 to 3.51 Å away), and lies 0.8 Å off the site. At a charge of −1, it has 1 As at 2.13 Å and 2 Rb at 2.68 to 2.81 Å, where Se had 1 As at 2.38 Å and 2 Ag at 2.73 to 2.77 Å (of which 2 Ag are now 2.98 to 4.08 Å away), and lies 1.3 Å off the site, and one As atom has moved 1.3 Å towards the defect's site."], "on_the_method": {"known_error": "Twenty donors' levels were 0.13 eV from measured ones on average, but the eight deeper than 0.1 eV were 0.3 off and the worst 1.2."}}, "run_times": {"this_property": ["Our DFT code, r²SCAN single point, 2 runs (48 atoms): 16 s (12 k-points) and 36 s (32 k-points) on 16 vCPUs (Intel Xeon).", "Our DFT code, r²SCAN single point with band energies, 4 runs (48 atoms): from 36 s (18 k-points, bands at 4 k-points) to 1.9 min (12 k-points, bands at 43 k-points) on 16 vCPUs, summing to 4.4 min.", "Our DFT code, HSE06 single point with band energies (48 atoms, 4 k-points, bands at 3 k-points): 3.0 h on 32 vCPUs (Intel Xeon).", "Our DFT code, r²SCAN DFPT Γ-point phonons, permittivity and Born charges with their ground state (48 atoms, 12 k-points, further k-points of its own for the field's response): 9.8 min on 16 vCPUs (Intel Xeon).", "pydefect, finite-size charge corrections, 18 runs: 2 to 4 s each on 4 vCPUs, summing to 42 s.", "Its runs, timed or not, include those on the perfect crystal, and the semilocal search for the defect's structures."]}}